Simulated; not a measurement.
{"formula": "NaAlH4", "space_group": "Cmcm", "property": "spin–orbit splittings at the band edges", "method": {"name": "r²SCAN with spin–orbit coupling", "program": "dft", "known_error": "In our tests on 11 semiconductors with no atom heavier than tellurium, r²SCAN's split-off energies were typically 5% under the measured ones (in Carrier and Wei, arXiv:cond-mat/0403409), while its gaps are usually too narrow, and its spin splittings have had only one test against measurement (Sakano et al., arXiv:1205.3005)."}, "notes": ["The bands, and so the gap, were made self-consistent with spin–orbit coupling, with no atom moved.", "The crystal has an inversion, which with time reversal keeps every level twofold, so no band's spins are split.", "Coordinates of k are in the reciprocal axes of the conventional cell.", "The remaining notes are on the crystal's structure and ground state.", "The gap in r²SCAN is typically 20 to 30% too narrow, by our tests."], "caution": "The crystal's structure or ground state is in some doubt; see the notes after the results.", "structure": {"cell": {"a": 7.028, "b": 6.398, "c": 6.996}, "sites": [["Na", "4c", 0, 0.1377, 0.25], ["Al", "4c", 0, 0.6463, 0.25], ["H", "8f", 0, 0.2006, 0.566], ["H", "8g", 0.1858, 0.4951, 0.25]], "relaxed_in": "r²SCAN", "starting_structure": "a calculated one from the Alexandria database"}, "values": {"r²SCAN_gap_without_the_coupling_eV": 5.45, "r²SCAN_gap_with_the_coupling_eV": 5.45, "valence_top_at": "near k = (0.39, 0.41, 0)", "conduction_bottom_at": "zone-boundary point k = (1, 0, 0)", "valence_spin_splitting_meV": 0, "valence_spin_splitting_coefficient_α_eV_Å": 0, "conduction_spin_splitting_meV": 0, "conduction_spin_splitting_coefficient_α_eV_Å": 0}, "ground_state": {"method": "r²SCAN", "program": "dft", "energy_above_hull_meV_per_atom": 16, "magnetic_order": "none"}, "notes_on_the_results": {"notes": ["Without the coupling, neither edge is a threefold level that lies clear of the other bands, so no split-off energy is given.", "The remaining notes are on the crystal's structure and ground state.", "The crystal lies 16 meV per atom above another structure of this formula, a measured one (COD 4031694) in space group I4_1/a."]}, "run_times": {"this_property": ["r²SCAN+SOC single point with band energies (12 atoms, 72 k-points, with a search for the band edges over many further k-points): 6 s on 16 vCPUs (Intel Xeon)."]}}